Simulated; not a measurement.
{"material": "amorphous Al₀.₆La₀.₄O₁.₅ on 4H-SiC", "family": "amorphous insulators on GaN and silicon carbide", "design": {"channel": "4H-SiC", "host": "Al", "guest": "La", "share": 0.4, "nitrogen": 0}, "what": "one cell of amorphous Al₀.₆La₀.₄O₁.₅", "formula": "Al25La17O63", "method": "Quenched from the melt with the learned potential PET-MAD, which also gave the vibrations, and relaxed with its cell in r²SCAN (our DFT code). The gap with vibrations is from one snapshot, so its difference from the gap at rest is noisy. A gap is at Γ. It passes over one filled level for every 20 anions, and up to as many empty ones that are spread over fewer than ten atoms. The optical permittivity is from r²SCAN in VASP.", "check_against_measurements": {"summary": "Barriers for holes were compared with 18 photoemission values from three groups, mostly of simple oxides on GaN. A change of insulator within one group's values was 0.63 eV off, against 1.03 eV for predicting no change, but among the metal oxides alone it was hardly better than predicting no change. Barriers for electrons failed the same check (1.6 eV off, no better than no change), and oxynitrides, the interface's own dipole and the other properties are unchecked.", "properties": {"barrier for holes": {"bar": "missed, with an error in a change of 0.63 eV, where 0.5 was allowed and predicting no change gives 1.03", "least_change_taken_as_resolved": "0.65 eV"}}, "failed": {"barrier for electrons": "an error in a change of 1.63 eV, against a bar of 0.50 and 1.60 for predicting no change"}}, "known_limit": "Against 12 measured cases on GaN and SiC, ten of this method's conduction edges were within about 0.8 eV, as often high as low. MgO's was about 3 eV too low, and that of an oxide of Al and Ti 1.5 eV too high. So a change in the barrier for electrons between insulators was no better than predicting none.", "caveats": ["By our own rule, a cell is partly crystallised if its cations' strongest Bragg peak is over half a perfect crystal's. Glassy ones have 0.15 to 0.4 of it, and some lie between.", "The hybrid's gaps of these glasses can miss those of real films by about 2 eV either way. Silica's is 9.9 eV against a measured 8.9 (Afanas'ev and Stesmans, 2000), and MgO's barriers on GaN are 2.3 eV for holes and 0.1 for electrons, against a measured 1.2 and 2.8 (Supardan and colleagues, 2019)."], "quench_ps": 13.8, "partly_crystallised": false, "density_g_cm3": 4.376, "optical_permittivity_zz": 3.227, "gap_ev": {"r2scan": 4.285, "hse06": 5.285, "dielectric_dependent_pbe0": 6.564, "dielectric_dependent_pbe0_with_vibrations": 6.291}, "cations": {"Al": {"anions_around": 4.16, "median_bond_angstrom": 1.768}, "La": {"anions_around": 6.824, "median_bond_angstrom": 2.494}}, "largest_force_left_ev_angstrom": 0.045, "structure_from_learned_potential": {"lattice_angstrom": [[11.504, 0.0, 0.0], [0.0, 11.504, 0.0], [0.0, 0.0, 11.504]], "sites_fractional": [["O", 0.3812, 0.0307, 0.8385], ["O", 0.4535, 0.4919, 0.4979], ["O", 0.4907, 0.9532, 0.213], ["O", 0.9478, 0.9677, 0.2492], ["O", 0.7991, 0.5144, 0.859], ["O", 0.1713, 0.3898, 0.0176], ["La", 0.1662, 0.0355, 0.558], ["La", 0.4523, 0.2865, 0.5422], ["Al", 0.805, 0.6507, 0.7947], ["O", 0.6647, 0.339, 0.5047], ["Al", 0.5647, 0.2689, 0.0525], ["O", 0.3635, 0.424, 0.8578], ["O", 0.2704, 0.9003, 0.6564], ["La", 0.589, 0.0426, 0.8339], ["La", 0.3758, 0.8128, 0.5052], ["O", 0.7391, 0.9415, 0.153], ["Al", 0.1694, 0.4131, 0.484], ["La", 0.7534, 0.3621, 0.7025], ["O", 0.6797, 0.7379, 0.817], ["O", 0.1739, 0.443, 0.6306], ["Al", 0.357, 0.541, 0.3856], ["Al", 0.5973, 0.9773, 0.1068], ["Al", 0.4605, 0.5363, 0.9409], ["O", 0.0538, 0.6474, 0.5707], ["O", 0.3229, 0.6443, 0.6162], ["O", 0.5463, 0.4426, 0.6966], ["Al", 0.8986, 0.0548, 0.3681], ["O", 0.1508, 0.2023, 0.2342], ["O", 0.1426, 0.0056, 0.0436], ["O", 0.9286, 0.442, 0.6737], ["Al", 0.6435, 0.7421, 0.9664], ["O", 0.3493, 0.4915, 0.2403], ["O", 0.2935, 0.8098, 0.8814], ["O", 0.4236, 0.6781, 0.3635], ["La", 0.1012, 0.8888, 0.8908], ["O", 0.2376, 0.7543, 0.1807], ["Al", 0.3316, 0.159, 0.7773], ["O", 0.5625, 0.4047, 0.9453], ["O", 0.9796, 0.009, 0.4865], ["Al", 0.4946, 0.3633, 0.8138], ["O", 0.7107, 0.9071, 0.6331], ["O", 0.539, 0.938, 0.4535], ["O", 0.3322, 0.5992, 0.0061], ["La", 0.821, 0.7629, 0.2542], ["Al", 0.932, 0.4812, 0.3281], ["Al", 0.8154, 0.2123, 0.9498], ["Al", 0.1853, 0.5911, 0.6517], ["O", 0.0047, 0.5992, 0.0222], ["O", 0.3136, 0.9895, 0.3838], ["O", 0.1688, 0.6197, 0.801], ["La", 0.703, 0.2534, 0.3229], ["O", 0.0032, 0.6293, 0.3073], ["Al", 0.3612, 0.8952, 0.7768], ["La", 0.4342, 0.7195, 0.1702], ["O", 0.5633, 0.6811, 0.594], ["O", 0.5004, 0.873, 0.725], ["O", 0.01, 0.408, 0.2084], ["O", 0.5609, 0.6244, 0.019], ["O", 0.8879, 0.0908, 0.0131], ["O", 0.8573, 0.5399, 0.4527], ["O", 0.7503, 0.0584, 0.4104], ["O", 0.9546, 0.8484, 0.0546], ["Al", 0.6195, 0.7905, 0.6842], ["Al", 0.3001, 0.66, 0.8665], ["O", 0.2994, 0.1669, 0.6306], ["O", 0.2883, 0.3365, 0.4291], ["O", 0.1489, 0.8158, 0.4257], ["O", 0.7273, 0.2857, 0.0492], ["La", 0.0808, 0.1925, 0.0332], ["O", 0.9246, 0.7385, 0.8389], ["Al", 0.2923, 0.3296, 0.951], ["La", 0.3567, 0.2853, 0.2396], ["O", 0.7783, 0.8202, 0.4326], ["La", 0.6517, 0.5632, 0.4294], ["O", 0.6568, 0.6507, 0.2523], ["O", 0.563, 0.3352, 0.1927], ["O", 0.9393, 0.2948, 0.9138], ["La", 0.9193, 0.8544, 0.6096], ["La", 0.1662, 0.9283, 0.238], ["O", 0.4897, 0.1711, 0.3651], ["O", 0.2272, 0.2184, 0.8695], ["Al", 0.9178, 0.7168, 0.9902], ["O", 0.0361, 0.3763, 0.4203], ["Al", 0.9216, 0.5624, 0.5844], ["O", 0.7879, 0.4413, 0.2735], ["O", 0.9127, 0.1966, 0.313], ["O", 0.0418, 0.9613, 0.7194], ["O", 0.7742, 0.6996, 0.0366], ["O", 0.8181, 0.6584, 0.6447], ["Al", 0.4613, 0.0204, 0.349], ["Al", 0.6883, 0.9366, 0.478], ["La", 0.1591, 0.5548, 0.1494], ["Al", 0.1017, 0.6741, 0.4189], ["O", 0.4407, 0.6203, 0.8069], ["Al", 0.4616, 0.5748, 0.6506], ["La", 0.7213, 0.4887, 0.0874], ["O", 0.2044, 0.5571, 0.4168], ["O", 0.578, 0.8757, 0.9915], ["O", 0.5819, 0.1109, 0.0304], ["La", 0.0244, 0.4641, 0.8607], ["Al", 0.8816, 0.9748, 0.1085], ["O", 0.4007, 0.2679, 0.0386], ["Al", 0.0366, 0.283, 0.2945], ["O", 0.7335, 0.1926, 0.8189], ["O", 0.4794, 0.2215, 0.7682]]}, "structure_after_r2scan": {"lattice_angstrom": [[11.226, 0.17, -0.188], [0.17, 11.565, 0.118], [-0.188, 0.118, 11.828]], "sites_fractional": [["O", 0.3388, 0.0341, 0.8237], ["O", 0.5185, 0.4428, 0.426], ["O", 0.4864, 0.9727, 0.2126], ["O", 0.9478, 0.9853, 0.2432], ["O", 0.8174, 0.5262, 0.8603], ["O", 0.1689, 0.393, 0.032], ["La", 0.171, 0.0338, 0.5466], ["La", 0.445, 0.292, 0.5569], ["Al", 0.8183, 0.6609, 0.7923], ["O", 0.6581, 0.2703, 0.5651], ["Al", 0.5681, 0.2652, 0.063], ["O", 0.3578, 0.4382, 0.8757], ["O", 0.293, 0.8932, 0.6256], ["La", 0.5672, 0.0568, 0.8425], ["La", 0.3593, 0.7836, 0.4794], ["O", 0.7428, 0.9474, 0.1384], ["Al", 0.1824, 0.4195, 0.4658], ["La", 0.7566, 0.351, 0.7099], ["O", 0.6842, 0.7412, 0.8183], ["O", 0.2088, 0.4237, 0.6101], ["Al", 0.3815, 0.5031, 0.3597], ["Al", 0.5927, 0.9789, 0.107], ["Al", 0.4621, 0.5412, 0.9583], ["O", 0.0626, 0.6166, 0.5587], ["O", 0.3362, 0.6236, 0.6156], ["O", 0.5336, 0.4478, 0.7039], ["Al", 0.8905, 0.0519, 0.3658], ["O", 0.1302, 0.211, 0.2442], ["O", 0.154, 0.0215, 0.0554], ["O", 0.9411, 0.4267, 0.6784], ["Al", 0.6433, 0.7424, 0.9653], ["O", 0.3474, 0.4669, 0.2182], ["O", 0.2713, 0.8118, 0.8538], ["O", 0.4379, 0.6472, 0.3515], ["La", 0.0987, 0.9255, 0.8918], ["O", 0.2394, 0.7548, 0.1942], ["Al", 0.3025, 0.1742, 0.7743], ["O", 0.5653, 0.4059, 0.9521], ["O", 0.9782, 0.9978, 0.4784], ["Al", 0.4866, 0.3714, 0.8246], ["O", 0.7182, 0.897, 0.6222], ["O", 0.5355, 0.9051, 0.4468], ["O", 0.3271, 0.6155, 0.008], ["La", 0.8185, 0.7664, 0.2397], ["Al", 0.9143, 0.5, 0.3231], ["Al", 0.8098, 0.2104, 0.9564], ["Al", 0.1985, 0.5663, 0.6473], ["O", 0.0056, 0.5969, 0.0226], ["O", 0.3073, 0.9803, 0.376], ["O", 0.1748, 0.5992, 0.7885], ["La", 0.6773, 0.2464, 0.3697], ["O", 0.0033, 0.6274, 0.3097], ["Al", 0.3525, 0.8988, 0.7611], ["La", 0.4482, 0.7391, 0.1643], ["O", 0.5628, 0.6893, 0.6092], ["O", 0.5069, 0.8883, 0.7471], ["O", 0.9457, 0.3988, 0.2089], ["O", 0.5711, 0.6235, 0.0278], ["O", 0.8985, 0.0885, 0.0034], ["O", 0.8432, 0.5052, 0.4588], ["O", 0.7385, 0.0381, 0.3982], ["O", 0.9699, 0.853, 0.0585], ["Al", 0.6195, 0.8044, 0.6898], ["Al", 0.2922, 0.6627, 0.8657], ["O", 0.2784, 0.1768, 0.6288], ["O", 0.3077, 0.3526, 0.4112], ["O", 0.1426, 0.8042, 0.4315], ["O", 0.7292, 0.2813, 0.0586], ["La", 0.0776, 0.205, 0.0504], ["O", 0.9339, 0.753, 0.8416], ["Al", 0.2896, 0.3363, 0.96], ["La", 0.3583, 0.2611, 0.2405], ["O", 0.7895, 0.7993, 0.4334], ["La", 0.6454, 0.6113, 0.4126], ["O", 0.6264, 0.7406, 0.2571], ["O", 0.5618, 0.2875, 0.2097], ["O", 0.9239, 0.3096, 0.9325], ["La", 0.9357, 0.8418, 0.5997], ["La", 0.1601, 0.9272, 0.2366], ["O", 0.4818, 0.1554, 0.3931], ["O", 0.2096, 0.2425, 0.8707], ["Al", 0.9289, 0.7265, 0.9886], ["O", 0.045, 0.392, 0.4038], ["Al", 0.9236, 0.541, 0.5813], ["O", 0.7796, 0.5557, 0.2506], ["O", 0.8937, 0.2023, 0.3438], ["O", 0.057, 0.9607, 0.7075], ["O", 0.7834, 0.7089, 0.032], ["O", 0.839, 0.6504, 0.6476], ["Al", 0.4608, 0.009, 0.3558], ["Al", 0.69, 0.914, 0.4708], ["La", 0.1703, 0.5638, 0.1542], ["Al", 0.1063, 0.6622, 0.4166], ["O", 0.445, 0.6319, 0.8259], ["Al", 0.4741, 0.5934, 0.6857], ["La", 0.7796, 0.4793, 0.0633], ["O", 0.2251, 0.5587, 0.4022], ["O", 0.5647, 0.8697, 0.0033], ["O", 0.5799, 0.1102, 0.0263], ["La", 0.032, 0.4619, 0.8631], ["Al", 0.8864, 0.9785, 0.1035], ["O", 0.4011, 0.2671, 0.0427], ["Al", 0.0101, 0.2883, 0.3008], ["O", 0.7242, 0.1927, 0.8311], ["O", 0.4529, 0.2334, 0.7805]]}, "run_times": ["r²SCAN and HSE06 on the channel's crystal in our DFT code (8 atoms): 8 s on 16 vCPUs (Intel Xeon).", "melt, quench and vibrations of the glass with PET-MAD, 6 runs (105 atoms): 1,071 to 1,302 s each on 4 vCPUs (Intel Xeon).", "r²SCAN relaxation of the glass in our DFT code, 6 runs (105 atoms): 210 to 512 s each on 16 vCPUs (AMD EPYC, Intel Xeon).", "levels of the glass in our DFT code, once with HSE06 and twice with dielectric-dependent PBE0, 6 runs (105 atoms): 208 to 375 s each on 16 vCPUs (AMD EPYC).", "melt and quench of the insulator on the channel with PET-MAD, 10 runs (280 atoms): 1,265 to 1,733 s each on 16 vCPUs (AMD EPYC).", "r²SCAN relaxation of the stack in our DFT code, 10 runs (376 atoms): 306 to 637 s each on 16 vCPUs (Intel Xeon)."]}